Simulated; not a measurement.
{"formula": "Na2PbBr4", "space_group": "Cmmm", "property": "relaxed structure and formation energy", "method": {"name": "r²SCAN+rVV10", "program": "dft"}, "notes": ["A learned potential took the relaxation's first steps, and DFT finished it. No distortion of lower symmetry was looked for, except any that an order of spins or orbitals brings, so the crystal may be unstable against one.", "The values with spin–orbit coupling rest on a further run, with no atom moved. All the others leave it out. In our tests on four compounds of Pb, formation energies lay 0.12 eV per atom below measured enthalpies on average without the coupling, and 0.03 below with it.", "The hull is built from a list of measured and predicted phases of these elements, in the same method. Most of those were relaxed by a learned potential and then loosely by DFT, which in a few left the potential's cell as it was.", "Without spin–orbit coupling, which lowers free atoms of Tl, Pb, Bi and Po, the cohesive energy is too high.", "A label such as Br1 counts that element's sites, in the structure's order.", "The formation energy is relative to bcc Na, fcc Pb and solid Br₂.", "Our list of phases has no other structure of this formula, so none was compared.", "Without spin–orbit coupling, the gap in r²SCAN+rVV10 of a halide of Tl or Pb is typically about 10% too narrow.", "With spin–orbit coupling a gap in r²SCAN+rVV10 is usually too narrow, so it needn't be nearer the real one than the gap without."], "structure": {"cell": {"a": 8.279, "b": 11.97, "c": 4.28}, "sites": [["Na", "4e", 0.25, 0.25, 0], ["Pb", "2c", 0.5, 0, 0.5], ["Br", "4g", 0.2423, 0, 0], ["Br", "4j", 0, 0.2482, 0.5]], "relaxed_in": "r²SCAN+rVV10", "before_relaxation": {"source": "a calculated one, made by putting other elements into a structure from the Materials Project or the Crystallography Open Database and relaxing it with the learned potential PET-OMat", "space_group": "Cmmm", "cell": {"a": 8.646, "b": 12.336, "c": 4.372}, "sites": [["Na", "4e", 0.25, 0.25, 0], ["Pb", "2c", 0.5, 0, 0.5], ["Br", "4g", 0.2531, 0, 0], ["Br", "4j", 0, 0.2537, 0.5]]}}, "values": {"formation_energy_eV_per_atom": -1.455, "energy_above_hull_meV_per_atom": 25, "cohesive_energy_eV_per_atom": 3.07, "band_gap_eV": 3.6, "gap_is_direct": false, "least_direct_gap_eV": 3.74, "density_g_per_cm3": 4.49, "volume_Å3_per_atom": 30.3, "magnetic_order": "none", "formation_energy_with_spin_orbit_eV_per_atom": -1.414, "band_gap_with_spin_orbit_eV": 3.06, "least_direct_gap_with_spin_orbit_eV": 3.22, "dimensions_of_bonding": 3, "is_polar": false, "nearest_neighbours_Å": {"Na–Br": 2.98, "Pb–Br": 3.01}, "neighbours": {"Na": "6 Br (4 at 2.98 and 2 at 2.99 Å) [NaBr₆ octahedron]", "Pb": "6 Br (2 at 3.01 and 4 at 3.02 Å) [PbBr₆ octahedron]", "Br1": "2 Na at 2.99 Å and 2 Pb at 3.02 Å", "Br2": "4 Na at 2.98 Å and 1 Pb at 3.01 Å"}, "lowest_mixture_of_other_formulas": [{"formula": "NaBr", "space_group": "Fm-3m", "share_of_atoms": 0.571, "formation_energy_eV_per_atom": -1.8, "structure_is_from": "the Materials Project"}, {"formula": "PbBr2", "space_group": "Pnma", "share_of_atoms": 0.429, "formation_energy_eV_per_atom": -1.055, "structure_is_from": "the Materials Project"}], "energy_above_that_mixture_meV_per_atom": 25}, "notes_on_the_results": {"notes": ["Through its 6 Br, Na shares edges with 4 Na and 4 Pb, and corners with 6 Na (Na–Br–Na 178 to 179°). Through its 6 Br, Pb shares edges with 8 Na and 2 Pb.", "The relaxed crystal is itself among the listed phases, one from Alexandria.", "No moments survive from a start with parallel spins.", "The band gap is indirect, from the zone-boundary point k = (0, 0, 0.5) to the zone-boundary point k = (0.5, 0.5, 0). The least direct gap lies at the zone-boundary point k = (0.5, 0.5, 0). Here k is in the reciprocal axes of the conventional cell."], "on_the_method": {"known_error": "On compounds with a large volume per atom in our tests, it missed measured formation enthalpies by 0.06 eV per atom and volumes by 1.7% on average. Its competing phases and elements may have used any of our builds. Put on one zero, their energies agreed within 0.13 meV per atom in nine of ten, but about one magnetic run in fifty ended in another state."}}, "run_times": {"relaxation_and_ground_state": ["The learned potential PET-MAD, first guess at the structure, which DFT may not use (7 atoms): 14 s on 4 vCPUs (Intel Xeon).", "r²SCAN+rVV10 single point, 3 runs (7 atoms): from 8 s (54 k-points, spin-polarised) to 14 s (225 k-points) on 4 vCPUs, summing to 31 s.", "r²SCAN+rVV10 relaxation (7 atoms, 54 k-points, 6 steps): 17 s on 4 vCPUs (AMD EPYC).", "r²SCAN+rVV10 single point with band energies, 3 runs (7 atoms, 54 k-points): from 7 s (bands at 11 k-points) to 13 s (bands at 77 k-points) on 4 vCPUs (AMD EPYC), summing to 31 s.", "r²SCAN+rVV10+SOC single point with band energies, 2 runs (7 atoms, 32 k-points): 5 s (bands at 12 k-points) and 5 s (with a search for the band edges over many further k-points) on 16 vCPUs (AMD EPYC).", "Together these used 8.9 vCPU-minutes."]}}